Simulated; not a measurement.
{"molecule": "MoCl3(NCMe)2", "what": "How bis(acetonitrile)trichloromolybdenum ionises, takes up an electron and breaks into ions, in the gas", "formula": "C4H6Cl3MoN2", "ligands": {"NCMe": "acetonitrile"}, "about": "Each species is calculated as one molecule in vacuum, in its lowest form found. Molecules are chosen to fill series, and some have never been made.", "series": ["The ions of MoClₙ(NCMe)2, in the gas", "The ions of MoCl3(NCMe)ₙ, in the gas", "Ions by the loss of Cl from MoClₙ(NCMe)2, in the gas", "Ions by the loss of Cl from MoCl3(NCMe)ₙ, in the gas", "Ions by the loss of NCMe from MoClₙ(NCMe)2, in the gas"], "method": {"program": "PySCF 2.15.1, with density fitting. Our own code converges most of its orbitals, by direct minimisation, moves the atoms, and does some of its sums in a faster order.", "structures": "Relaxed in ωB97X-D3(BJ) and def2-TZVP (def2-SVP on C and H past 12 atoms), with core potentials beyond Kr, and with diffuse s and p functions for an anion. Differences of its forces gave the harmonic vibrations. Hirshfeld's charges and spins rest on spherical, spin-restricted Hartree–Fock atoms in their ground configurations, with fractional fillings.", "search": "A neutral's shapes, conformers and spins were searched with the learned potential OrbMol-v2, and then with DFT. Each ion was relaxed in its likely spins, first in def2-SVP, from the neutral's structure, from forms that the potential proposed and, with up to 8 atoms, from stretched and bent ones. It's the lowest form that any start reached, even if its bonds changed. Other isomers weren't searched for, and may lie lower. Anions were also given a start with an acetonitrile bound side-on. A second search for MoCl3(NCMe)2⁻ and MoCl2(NCMe)2⁻ started with a neutral ligand pulled off. For MoCl3(NCMe)2, MoCl2(NCMe)2 and MoCl3(NCMe) the neutral was also given a start with its acetonitrile side-on, and the ions started from an earlier search's forms too. For MoCl2(NCMe)2, a low form with other bonds that the search had passed over was then tried in ωB97M-V. DFT then also relaxed MoCl3(NCMe)2⁻, MoCl2(NCMe)2⁻ and MoCl3(NCMe)⁻ from the potential's forms with an acetonitrile split into CH3 and CN on the metal. No neutral had such a start, so an affinity to one of those forms includes the energy of its change of bonds. Whatever its spin, such a further form is given only if, with the shared terms, it's over 0.05 eV below the first in ωB97M-V, and below it in another functional too.", "energies": "Differences of single points on those structures, with all electrons and scalar relativity (X2C), in x2c-TZVPPall with diffuse s, p and d functions (on H, x2c-TZVPall with a diffuse s). Each electronic state is the lowest found in ωB97X-D3(BJ), and the other methods start from it. Open shells are unrestricted, and so is a singlet where that was found to lower it. The main method is ωB97M-V, whose VV10 term is added after convergence, and B2GP-PLYP is a double hybrid. Each species has the spin that is lowest in ωB97M-V, unless all three other functionals put another lower. PBE0, and r²SCAN more so, tend to spread a hole or an extra electron too widely, which makes such ions too stable. An anion counts only if it holds its electron, in ωB97M-V and at its own structure, since the energy of one that doesn't depends on the basis.", "shared_terms": "Every method's value includes the same spin–orbit shift, from two-component X2C with Boettger's screening, in a split-valence basis, with 30% exact and 70% non-collinear Slater exchange, whose spin part is scaled where a transition metal's spin would otherwise change. In tests that scaling itself lowered a state by up to 0.14 eV (2% of an ionisation energy), and which states had it isn't recorded. The shift can also miss much of a degenerate level's lowering, which matters most in small radicals of heavy metals. Adiabatic values and thresholds are for 0 K, with the same unscaled zero-point energies. Vertical ones have none. An affinity is positive where the anion lies below the neutral.", "neutrals_whose_search_was_refined_in_PBE0-D3(BJ)_in_dft": ["MoCl3(NCMe)2", "MoCl2(NCMe)2", "MeCN"]}, "checks_against_measurements": ["On 24 measured vertical ionisation energies of transition metals' compounds (d⁰ and d¹⁰ halides and oxides, metallocenes and two carbonyls), ωB97M-V is off by a mean of 0.22 eV (2.3%), which passes the limit of 5% that was set beforehand, as do its trends. It had no case like this one, so this counts as unchecked.", "On 23 measured adiabatic ionisation energies of transition metals' compounds (small oxides, carbonyls, Cp compounds and three monofluorides), ωB97M-V is off by a mean of 0.22 eV (2.9%), which passes the limit of 5% that was set beforehand, as do its trends. It had no case like this one, so this counts as unchecked.", "On 36 measured adiabatic electron affinities of transition metals' compounds (mostly oxides and carbonyls, with only two halides), ωB97M-V is off by a mean of 0.20 eV (9.8%), which passes the limit of 12% that was set beforehand, as do its trends. It had no case like this one, so this counts as unchecked.", "On 14 measured vertical detachment energies (two thirds of them of metal halides' closed-shell anions), ωB97M-V is off by a mean of 0.13 eV (2.7%), but that is too few to judge. It gave no value for 1 more. Its mean signed error is -2.0%, and its largest is 0.22 eV. Its differences between related molecules are 17% off, and 5 of the 5 that are clearly not zero have the right sign. The other methods' mean errors are PBE0-D3(BJ) 11.1% on 14, r²SCAN-D4 15.0% on 14, B2GP-PLYP-D3(BJ) 5.4% on 14, CCSD(T) 1.2% on 14.", "On 16 measured thresholds of dissociative ionisation (of halomethanes, three hydrides and three carbonyls), ωB97M-V is off by a mean of 0.25 eV (2.1%), which passes the limit of 3% that was set beforehand, as do its trends. It had no case like this one, so this counts as unchecked.", "Vertical affinities and the other thresholds have no check of their own."], "check_of_the_search": "120 of these molecules, of up to 25 atoms, were drawn at random and calculated again from other starts, with twice the search. Of 63 main-group ones, 59 kept their ionisation energies and adiabatic affinity within 0.05 eV (about 0.5% of an ionisation energy), and in 1 a value changed by over 0.2 eV or only one search found the ion. Of 57 with a transition metal, 54 kept their ionisation energies and adiabatic affinity within 0.05 eV (about 0.5% of an ionisation energy), and in none a value changed by over 0.2 eV or only one search found the ion.", "check_in_a_second_code": "Psi4 1.11 repeated ωB97M-V's single points for 56 small molecules drawn at random, from its own first guess and with no search for the electronic state. Of 99 adiabatic ionisation energies and affinities, 88 agree within 0.02 eV (about 0.2% of an ionisation energy, or 1% of an affinity), and 9 differ by over 0.1 eV. In 8 of those Psi4's total energies are the higher, as they would be if it stopped in a higher state. The median difference is 0.3 meV. ", "doubts": ["Some of these results are doubtful; see the notes after them."], "ionisation": {"vertical_ionisation_energy": {"eV": {"ωB97M-V": 6.67, "PBE0-D3(BJ)": 6.54, "r²SCAN-D4": 6.36, "B2GP-PLYP-D3(BJ)": 6.47}, "agreement": "They agree on its sign, and span 0.31 eV (5% of ωB97M-V's).", "of_which_eV": {"spin–orbit": 0.0}}, "adiabatic_ionisation_energy": {"eV": {"ωB97M-V": 6.12, "PBE0-D3(BJ)": 5.96, "r²SCAN-D4": 5.86, "B2GP-PLYP-D3(BJ)": 5.91}, "agreement": "They agree on its sign, and span 0.26 eV (4% of ωB97M-V's).", "of_which_eV": {"zero-point": 0.03, "spin–orbit": 0.0}}, "the_ion's_relaxation_from_the_neutral's_structure_in_ωB97M-V_eV": -0.58, "the_orbital_that_is_emptied_in_ωB97M-V": {"percent_on": {"Mo 4d": 62, "Cl 3p": 32, "beyond the free atoms' filled and partly filled shells": 4}, "rms_radius_Å": 1.7, "without_that_electron_it_is_a": "triplet"}}, "attachment": {"vertical_electron_affinity": {"eV": {"ωB97M-V": 0.71, "PBE0-D3(BJ)": 0.79, "r²SCAN-D4": 0.84, "B2GP-PLYP-D3(BJ)": 0.76}, "agreement": "They agree on its sign, and span 0.13 eV (18% of ωB97M-V's).", "of_which_eV": {"spin–orbit": 0.01}}, "adiabatic_electron_affinity": {"the_ion_is": "loosely held pieces", "eV": {"ωB97M-V": 2.02, "PBE0-D3(BJ)": 1.9, "r²SCAN-D4": 2.02, "B2GP-PLYP-D3(BJ)": 2.04}, "agreement": "They agree on its sign, and span 0.14 eV (7% of ωB97M-V's).", "of_which_eV": {"zero-point": 0.14, "spin–orbit": 0.0}}, "anion's_vertical_detachment_energy": {"the_ion_is": "loosely held pieces", "eV": {"ωB97M-V": 4.86, "PBE0-D3(BJ)": 4.62, "r²SCAN-D4": 4.36, "B2GP-PLYP-D3(BJ)": 4.51}, "agreement": "They agree on its sign, and span 0.50 eV (10% of ωB97M-V's).", "of_which_eV": {"spin–orbit": -0.01}}, "the_ion's_relaxation_from_the_neutral's_structure_in_ωB97M-V_eV": -1.19, "the_extra_electron's_orbital_in_the_relaxed_anion_in_ωB97M-V": {"percent_on": {"Mo 4d": 69, "Cl 3p": 24}, "rms_radius_Å": 1.7, "without_that_electron_it_is_a": "doublet"}, "notes": ["MoCl3(NCMe)2⁻ has 2 stretched or broken Mo–N bonds (3.31, 6.57 Å), 1 stretched or broken C–C bond (2.85 Å) and 2 new Mo–C contacts at a bonding distance (2.08, 2.15 Å). Without the long bonds, its pieces are C2H3Cl3MoN (Hirshfeld charge -0.91) and C2H3N (Hirshfeld charge -0.09).", "A spectrum is unlikely to show the adiabatic value, since that form is so unlike the neutral, and a barrier may lie between them.", "In ωB97M-V a quintet form of MoCl3(NCMe)2⁻ with no acetonitrile split, in loosely held pieces, lies 0.23 eV higher at 0 K, and gives an affinity of 1.79 eV. In the search's def2-SVP, the lowest form with the neutral's bonds is a triplet 0.8 eV above the lowest of all, and may not be a minimum."]}, "breaking": {"a_threshold_is": "The least energy that an electron has to bring, for two parts at rest in their lowest forms. An ion can appear later than that, since no barrier or rate of breaking is calculated, and attachment happens only at the molecule's resonances, which aren't calculated either. A negative threshold means that the step gives out energy. To break a bond into neutrals or an ion pair, an electron usually has to excite the molecule first, which can take several eV more than the energy given. Only the breaks that are listed were calculated, and another, such as one within a ligand or the loss of H2 or HX, may need less.", "breaks": [{"parts": [{"species": "MoCl2(NCMe)2", "name": "bis(acetonitrile)dichloromolybdenum", "spins": {"MoCl2(NCMe)2": "singlet", "MoCl2(NCMe)2⁺": "quartet", "MoCl2(NCMe)2⁻": "quartet"}, "in_ωB97M-V_eV": {"adiabatic ionisation energy, to MoCl2(NCMe)2⁺ (rearranged)": 6.12, "adiabatic electron affinity, to MoCl2(NCMe)2⁻ (rearranged)": 2.2}, "notes": ["MoCl2(NCMe)2 has 1 further Mo–C contact at a bonding distance (1.94 Å).", "MoCl2(NCMe)2⁺ has 1 stretched or broken Mo–C bond (3.27 Å).", "In the search's def2-SVP, the lowest form with the neutral's bonds is a doublet 0.3 eV higher, which may not be a minimum.", "MoCl2(NCMe)2⁻ has 1 stretched or broken Mo–N bond (3.32 Å), 1 stretched or broken C–C bond (3.07 Å) and 1 new Mo–C contact at a bonding distance (2.12 Å).", "In ωB97M-V a doublet form of MoCl2(NCMe)2⁻ with no acetonitrile split lies 0.46 eV higher at 0 K, and gives an affinity of 1.74 eV."]}, {"species": "Cl", "name": "chlorine atom", "spins": {"Cl": "doublet", "Cl⁺": "triplet", "Cl⁻": "singlet"}, "in_ωB97M-V_eV": {"adiabatic ionisation energy": 12.99, "adiabatic electron affinity": 3.59}}], "thresholds": [{"bond dissociation energy at 0 K": "MoCl3(NCMe)2 → MoCl2(NCMe)2 + Cl", "eV": {"ωB97M-V": 3.5, "PBE0-D3(BJ)": 3.37, "r²SCAN-D4": 3.37, "B2GP-PLYP-D3(BJ)": 3.28}, "agreement": "They agree on its sign, and span 0.22 eV (6% of ωB97M-V's).", "of_which_eV": {"zero-point": -0.03, "spin–orbit": -0.04}}, {"dissociative ionisation": "e⁻ + MoCl3(NCMe)2 → MoCl2(NCMe)2⁺ (rearranged) + Cl + 2 e⁻", "eV": {"ωB97M-V": 9.61, "PBE0-D3(BJ)": 9.54, "r²SCAN-D4": 9.59, "B2GP-PLYP-D3(BJ)": 9.59}, "agreement": "They agree on its sign, and span 0.07 eV (1% of ωB97M-V's).", "of_which_eV": {"zero-point": -0.03, "spin–orbit": -0.04}, "dissociation_energy_of_MoCl3(NCMe)2⁺_into_these_in_ωB97M-V_eV": 3.5}, {"dissociative ionisation": "e⁻ + MoCl3(NCMe)2 → MoCl2(NCMe)2 + Cl⁺ + 2 e⁻", "eV": {"ωB97M-V": 16.49, "PBE0-D3(BJ)": 16.35, "r²SCAN-D4": 16.39, "B2GP-PLYP-D3(BJ)": 16.17}, "agreement": "They agree on its sign, and span 0.32 eV (2% of ωB97M-V's).", "of_which_eV": {"zero-point": -0.03, "spin–orbit": -0.02}, "dissociation_energy_of_MoCl3(NCMe)2⁺_into_these_in_ωB97M-V_eV": 10.37}, {"dissociative attachment": "e⁻ + MoCl3(NCMe)2 → MoCl2(NCMe)2⁻ (rearranged) + Cl", "eV": {"ωB97M-V": 1.3, "PBE0-D3(BJ)": 1.42, "r²SCAN-D4": 1.36, "B2GP-PLYP-D3(BJ)": 1.32}, "agreement": "They agree on its sign, and span 0.12 eV (9% of ωB97M-V's).", "of_which_eV": {"zero-point": -0.17, "spin–orbit": -0.04}, "dissociation_energy_of_MoCl3(NCMe)2⁻_into_these_in_ωB97M-V_eV": 3.32}, {"dissociative attachment": "e⁻ + MoCl3(NCMe)2 → MoCl2(NCMe)2 + Cl⁻", "eV": {"ωB97M-V": -0.09, "PBE0-D3(BJ)": -0.15, "r²SCAN-D4": -0.2, "B2GP-PLYP-D3(BJ)": -0.23}, "agreement": "They agree on its sign, and span 0.14 eV (156% of ωB97M-V's).", "of_which_eV": {"zero-point": -0.03, "spin–orbit": 0.0}, "dissociation_energy_of_MoCl3(NCMe)2⁻_into_these_in_ωB97M-V_eV": 1.94}, {"ion pair": "e⁻ + MoCl3(NCMe)2 → MoCl2(NCMe)2⁺ (rearranged) + Cl⁻ + e⁻", "eV": {"ωB97M-V": 6.03, "PBE0-D3(BJ)": 6.02, "r²SCAN-D4": 6.02, "B2GP-PLYP-D3(BJ)": 6.09}, "agreement": "They agree on its sign, and span 0.07 eV (1% of ωB97M-V's).", "of_which_eV": {"zero-point": -0.03, "spin–orbit": 0.0}}]}, {"parts": [{"species": "MoCl3(NCMe)", "name": "(acetonitrile)trichloromolybdenum", "spins": {"MoCl3(NCMe)": "doublet", "MoCl3(NCMe)⁺": "triplet", "MoCl3(NCMe)⁻": "triplet"}, "in_ωB97M-V_eV": {"adiabatic ionisation energy": 7.0, "adiabatic electron affinity, to MoCl3(NCMe)⁻ (rearranged)": 2.77}, "notes": ["MoCl3(NCMe) has 1 further Mo–C contact at a bonding distance (1.99 Å).", "MoCl3(NCMe)⁻ has 1 stretched or broken Mo–N bond (3.30 Å), 1 stretched or broken C–C bond (2.86 Å) and 1 new Mo–C contact at a bonding distance (2.08 Å).", "In ωB97M-V a triplet form of MoCl3(NCMe)⁻ with no acetonitrile split lies 0.23 eV higher at 0 K, and gives an affinity of 2.54 eV."]}, {"species": "MeCN", "name": "acetonitrile", "spins": {"MeCN": "singlet", "MeCN⁺": "doublet"}, "in_ωB97M-V_eV": {"adiabatic ionisation energy": 11.86}, "notes": ["No form of MeCN⁻ was found that holds its electron and lies less than 1 eV above MeCN, in ωB97X-D3(BJ) and without zero-point energy."]}], "thresholds": [{"bond dissociation energy at 0 K": "MoCl3(NCMe)2 → MoCl3(NCMe) + MeCN", "eV": {"ωB97M-V": 1.12, "PBE0-D3(BJ)": 0.92, "r²SCAN-D4": 0.77, "B2GP-PLYP-D3(BJ)": 0.87}, "agreement": "They agree on its sign, and span 0.35 eV (31% of ωB97M-V's).", "of_which_eV": {"zero-point": -0.03, "spin–orbit": 0.0}}, {"dissociative ionisation": "e⁻ + MoCl3(NCMe)2 → MoCl3(NCMe)⁺ + MeCN + 2 e⁻", "eV": {"ωB97M-V": 8.11, "PBE0-D3(BJ)": 7.97, "r²SCAN-D4": 7.82, "B2GP-PLYP-D3(BJ)": 7.99}, "agreement": "They agree on its sign, and span 0.29 eV (4% of ωB97M-V's).", "of_which_eV": {"zero-point": -0.03, "spin–orbit": 0.0}, "dissociation_energy_of_MoCl3(NCMe)2⁺_into_these_in_ωB97M-V_eV": 2.0}, {"dissociative ionisation": "e⁻ + MoCl3(NCMe)2 → MoCl3(NCMe) + MeCN⁺ + 2 e⁻", "eV": {"ωB97M-V": 12.98, "PBE0-D3(BJ)": 12.71, "r²SCAN-D4": 12.45, "B2GP-PLYP-D3(BJ)": 12.94}, "agreement": "They agree on its sign, and span 0.53 eV (4% of ωB97M-V's).", "of_which_eV": {"zero-point": -0.17, "spin–orbit": 0.0}, "dissociation_energy_of_MoCl3(NCMe)2⁺_into_these_in_ωB97M-V_eV": 6.87}, {"dissociative attachment": "e⁻ + MoCl3(NCMe)2 → MoCl3(NCMe)⁻ (rearranged) + MeCN", "eV": {"ωB97M-V": -1.65, "PBE0-D3(BJ)": -1.51, "r²SCAN-D4": -1.65, "B2GP-PLYP-D3(BJ)": -1.66}, "agreement": "They agree on its sign, and span 0.15 eV (9% of ωB97M-V's).", "of_which_eV": {"zero-point": -0.16, "spin–orbit": 0.0}, "dissociation_energy_of_MoCl3(NCMe)2⁻_into_these_in_ωB97M-V_eV": 0.37}, {"ion pair": "e⁻ + MoCl3(NCMe)2 → MoCl3(NCMe)⁻ (rearranged) + MeCN⁺ + e⁻", "eV": {"ωB97M-V": 10.21, "PBE0-D3(BJ)": 10.28, "r²SCAN-D4": 10.02, "B2GP-PLYP-D3(BJ)": 10.4}, "agreement": "They agree on its sign, and span 0.38 eV (4% of ωB97M-V's).", "of_which_eV": {"zero-point": -0.29, "spin–orbit": 0.0}}]}], "notes": ["In ωB97M-V the lowest dissociative ionisation here is e⁻ + MoCl3(NCMe)2 → MoCl3(NCMe)⁺ + MeCN + 2 e⁻, at 8.11 eV. It's the lowest in the other methods too.", "In ωB97M-V the lowest dissociative attachment here is e⁻ + MoCl3(NCMe)2 → MoCl3(NCMe)⁻ (rearranged) + MeCN, at -1.65 eV. It's the lowest in the other methods too.", "Of the thresholds given, the lowest whose ion keeps its own bonds is e⁻ + MoCl3(NCMe)2 → MoCl2(NCMe)2 + Cl⁻, at -0.09 eV."]}, "structures": [{"species": "MoCl3(NCMe)2", "spin": "quartet", "⟨S²⟩_in_ωB97M-V": 3.77, "spins_relaxed": ["doublet", "quartet"], "electronic_energies_of_other_low_spins_over_this_one_eV": {"doublet": {"ωB97M-V": 0.16, "PBE0-D3(BJ)": 0.16, "r²SCAN-D4": 0.15, "B2GP-PLYP-D3(BJ)": 0.11}}, "in_ωB97X-D3(BJ)": {"parts": [{"part": "Mo", "count": 1, "Hirshfeld_charge_e": 0.49, "Hirshfeld_spin": 2.37}, {"part": "Cl", "count": 1, "distances_Å": {"Mo–Cl": 2.348}, "Hirshfeld_charge_e": -0.33, "Hirshfeld_spin": 0.11}, {"part": "Cl", "count": 2, "distances_Å": {"Mo–Cl": 2.331}, "Hirshfeld_charge_e": -0.33, "Hirshfeld_spin": 0.16}, {"part": "NCMe", "count": 2, "distances_Å": {"Mo–N": 2.136}, "Hirshfeld_charge_e": 0.25, "Hirshfeld_spin": 0.1}], "angles_degrees": {"Cl–Mo–Cl": [95, 132, 133], "Cl–Mo–N": [90], "N–Mo–N": [180]}, "zero_point_energy_eV": 2.685, "atoms_Å": "Mo 0.000 0.000 0.000; Cl 1.386 0.266 -1.877; Cl 0.423 -0.138 2.288; Cl -2.308 -0.223 0.216; C 0.346 -4.715 -0.274; C 0.263 -3.260 -0.219; N 0.195 -2.121 -0.171; H 1.054 -5.015 -1.059; H -0.648 -5.128 -0.498; H 0.690 -5.097 0.698; C -0.510 4.685 0.461; C -0.325 3.249 0.287; N -0.186 2.122 0.157; H -0.156 4.980 1.459; H -1.577 4.929 0.365; H 0.062 5.226 -0.306"}}, {"species": "MoCl3(NCMe)2⁺", "spin": "triplet", "⟨S²⟩_in_ωB97M-V": 2.01, "spins_relaxed": ["singlet", "triplet", "quintet"], "electronic_energies_of_other_low_spins_over_this_one_eV": {"singlet": {"ωB97M-V": 0.35, "PBE0-D3(BJ)": 0.34, "r²SCAN-D4": 0.35, "B2GP-PLYP-D3(BJ)": 0.35, "note": "This is a mixture of spins (⟨S²⟩ is 1.00 in ωB97M-V), so the pure singlet's gap may differ much. It's probably about twice as large."}}, "starts_relaxed": {"by the learned potential": 72, "by DFT": 6}, "in_ωB97X-D3(BJ)": {"parts": [{"part": "Mo", "count": 1, "Hirshfeld_charge_e": 0.67, "Hirshfeld_spin": 1.56}, {"part": "Cl", "count": 3, "distances_Å": {"Mo–Cl": 2.217}, "Hirshfeld_charge_e": -0.1, "Hirshfeld_spin": 0.1}, {"part": "NCMe", "count": 2, "distances_Å": {"Mo–N": 2.124}, "Hirshfeld_charge_e": 0.32, "Hirshfeld_spin": 0.07}], "angles_degrees": {"Cl–Mo–Cl": [120], "Cl–Mo–N": [90], "N–Mo–N": [180]}, "zero_point_energy_eV": 2.711, "atoms_Å": "Mo 0.000 0.000 0.000; Cl 1.615 0.004 -1.519; Cl 0.502 -0.159 2.154; Cl -2.118 0.156 -0.637; C -0.245 -4.708 -0.291; C -0.172 -3.257 -0.201; N -0.114 -2.117 -0.130; H -1.140 -4.991 -0.865; H -0.304 -5.132 0.722; H 0.655 -5.085 -0.799; C 0.267 4.707 0.289; C 0.183 3.257 0.200; N 0.118 2.117 0.130; H -0.587 5.153 -0.241; H 1.207 5.045 -0.172; H 0.244 5.007 1.347"}}, {"species": "MoCl3(NCMe)2⁻", "spin": "triplet", "⟨S²⟩_in_ωB97M-V": 2.02, "spins_relaxed": ["singlet", "triplet", "quintet"], "electronic_energies_of_other_low_spins_over_this_one_eV": {"quintet": {"ωB97M-V": 0.13, "PBE0-D3(BJ)": 0.1, "r²SCAN-D4": 0.32, "B2GP-PLYP-D3(BJ)": 0.31, "structure": "It came from other starts than the form that is given, and may have other bonds."}, "singlet": {"ωB97M-V": 0.49, "PBE0-D3(BJ)": 0.41, "r²SCAN-D4": 0.49, "B2GP-PLYP-D3(BJ)": 0.48, "note": "This is a mixture of spins (⟨S²⟩ is 0.59 in ωB97M-V), so the pure singlet's gap may differ much.", "structure": "It came from other starts than the form that is given, and may have other bonds."}}, "starts_relaxed": {"by the learned potential": 102, "by DFT": 14}, "in_ωB97X-D3(BJ)": {"parts": [{"part": "Mo", "count": 1, "Hirshfeld_charge_e": 0.58, "Hirshfeld_spin": 1.64}, {"part": "Cl", "count": 2, "distances_Å": {"Mo–Cl": 2.278}, "Hirshfeld_charge_e": -0.22, "Hirshfeld_spin": 0.07}, {"part": "Cl", "count": 1, "distances_Å": {"Mo–Cl": 2.408}, "Hirshfeld_charge_e": -0.36, "Hirshfeld_spin": 0.1}, {"part": "NCMe", "count": 1, "distances_Å": {"Mo–N": 3.306}, "Hirshfeld_charge_e": -0.67, "Hirshfeld_spin": 0.11}, {"part": "NCMe", "count": 1, "distances_Å": {"Mo–N": 6.574}, "Hirshfeld_charge_e": -0.09, "Hirshfeld_spin": 0.0}], "angles_degrees": {"Cl–Mo–Cl": [94, 127], "Cl–Mo–N": [59, 68, 89, 151, 174], "N–Mo–N": [118]}, "zero_point_energy_eV": 2.548, "atoms_Å": "Mo 0.000 0.000 0.000; Cl -0.598 1.172 -1.860; Cl 0.776 -2.138 0.095; Cl 2.204 0.966 0.087; C -0.441 0.868 1.840; C -1.999 -0.775 0.101; N -3.087 -1.166 0.196; H -0.057 0.087 2.526; H -1.512 1.016 2.034; H 0.146 1.784 2.005; C 0.327 4.121 -0.207; C 0.639 5.431 0.372; N 0.878 6.463 0.822; H 0.212 4.206 -1.296; H -0.613 3.737 0.213; H 1.127 3.396 0.002"}}], "notes_on_the_results": {"doubts": ["The quintet of MoCl3(NCMe)2⁻ lies too close to its triplet to be sure of its spin.", "The methods disagree on the spin of MoCl2(NCMe)2: the quintet is lower in ωB97M-V, by up to 0.07 eV. The relaxed MoCl2(NCMe)2 is taken as the singlet in every method.", "The methods disagree on the spin of MoCl3(NCMe): the quartet is lower in ωB97M-V, by up to 0.03 eV. The relaxed MoCl3(NCMe) is taken as the doublet in every method."]}, "run_times": ["ωB97X-D3(BJ) relaxations of a neutral species, with its vibrations, and its single points in four functionals and with spin–orbit coupling, and its ions at that structure, its Hartree–Fock orbitals and its dipole in small fields, in PySCF (16 atoms): 3,866 s on 16 vCPUs (Intel Xeon).", "search over the ions' shapes, conformers and spins, with the learned potential OrbMol-v2, 4 runs (6 to 16 atoms): 21 to 128 s each on 4 vCPUs (AMD EPYC, Intel Xeon).", "ωB97X-D3(BJ) relaxations of a cation, with its vibrations, and its single points in four functionals and with spin–orbit coupling, in PySCF (16 atoms): 1,838 s on 16 vCPUs (AMD EPYC).", "ωB97X-D3(BJ) relaxations of an anion, with its vibrations, and its single points in four functionals and with spin–orbit coupling, in PySCF, 2 runs (15 to 16 atoms): 1,328 to 4,794 s each on 16 vCPUs (AMD EPYC, Intel Xeon).", "ωB97X-D3(BJ) relaxations of an anion, with its vibrations, and its single points in four functionals and with spin–orbit coupling, in PySCF (16 atoms): 2,625 s on 32 vCPUs (Intel Xeon).", "ωB97X-D3(BJ) relaxations of an anion, with its vibrations, and its single points in four functionals and with spin–orbit coupling, in PySCF, 6 runs (10 to 16 atoms): 1,668 to 5,206 s each on 8 vCPUs (AMD EPYC, Intel Xeon).", "ωB97X-D3(BJ) relaxations of a neutral species, with its vibrations, and its single points in four functionals and with spin–orbit coupling, and its ions at that structure, its Hartree–Fock orbitals and its dipole in small fields, in PySCF, 2 runs (10 to 15 atoms): 3,217 to 9,580 s each on 8 vCPUs (AMD EPYC, Intel Xeon).", "ωB97X-D3(BJ) relaxations of a cation, with its vibrations, and its single points in four functionals and with spin–orbit coupling, in PySCF, 2 runs (10 to 15 atoms): 2,181 to 3,662 s each on 8 vCPUs (AMD EPYC).", "ωB97X-D3(BJ) relaxations of a neutral species, with a single point in ωB97M-V, in PySCF (15 atoms): 110 s on 8 vCPUs (AMD EPYC).", "ωB97X-D3(BJ) relaxations of a neutral species, with its vibrations, and its single points in four functionals and with spin–orbit coupling, and its ions at that structure, its Hartree–Fock orbitals and its dipole in small fields, in PySCF, 2 runs (1 to 6 atoms): 20 to 127 s each on 4 vCPUs (AMD EPYC).", "ωB97X-D3(BJ) relaxations of a cation, with its vibrations, and its single points in four functionals and with spin–orbit coupling, in PySCF, 2 runs (1 to 6 atoms): 14 to 126 s each on 4 vCPUs (AMD EPYC).", "ωB97X-D3(BJ) relaxations of an anion, with its vibrations, and its single points in four functionals and with spin–orbit coupling, in PySCF, 2 runs (1 to 10 atoms): 13 to 2,118 s each on 4 vCPUs (AMD EPYC).", "search over shapes, conformers and spins, with the learned potential OrbMol-v2 (10 atoms): 48 s on 4 vCPUs (Intel Xeon).", "ωB97X-D3(BJ) relaxations of an anion, in PySCF (6 atoms): 135 s on 4 vCPUs (AMD EPYC)."]}